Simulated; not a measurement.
{"formula": "C8H23AgN2O5", "space_group": "P-1", "property": "refractive index and optical absorption", "method": {"name": "r²SCAN+rVV10 by independent particles, moved to HSE06's gap, without excitons, local fields, phonons or spin–orbit coupling", "program": "dft", "known_error": "In our tests on 54 crystals with direct gaps over 1.2 eV, it missed the refractive index measured below the gap by 3% on average, while Abbe numbers were about a quarter too high, and absorption near the edge was often only half the measured."}, "notes": ["Local fields would lower the index and the absorption most for light polarised perpendicular to its chains.", "Coordinates of k are in the reciprocal axes of the conventional cell.", "The remaining notes are on the crystal's structure and ground state.", "r²SCAN+rVV10 puts Cu's and Ag's filled d levels too high, so such a compound's gap is typically 0.6 to 1.1 eV too narrow, and can close."], "values": {"refractive_index_at_long_wavelengths": 1.59, "electronic_permittivity": 2.53, "refractive_index_at_589_nm": 1.61, "refractive_index_at_589_nm_by_polarisation": {"at 39° from b": 1.58, "at 37° from c": 1.61, "at 39° from a": 1.63}, "birefringence_at_long_wavelengths": 0.046, "birefringence_at_589_nm": 0.049, "abbe_number": 56, "onset_of_direct_absorption_at_1_per_μm_eV": 5.67, "onset_above_band_gap_eV": 0.55, "onset_of_direct_absorption_at_10_per_μm_eV": 6.9, "direct_absorption_at_589_nm_per_μm": 0, "efficiency_of_an_ideal_solar_cell_0.5_μm_thick_by_direct_absorption_percent": 0.0}, "structure": {"cell": {"a": 5.906, "b": 9.642, "c": 11.966, "alpha": 105.85, "beta": 97.89, "gamma": 99.66}, "sites": [["Ag", "2i", 0.0554, 0.1899, 0.2537], ["C", "2i", 0.1077, 0.9322, 0.401], ["C", "2i", 0.1362, 0.0365, 0.6216], ["C", "2i", 0.1634, 0.9077, 0.5213], ["C", "2i", 0.2716, 0.5298, 0.4651], ["C", "2i", 0.3913, 0.6657, 0.1126], ["C", "2i", 0.4214, 0.4834, 0.3737], ["C", "2i", 0.4184, 0.6102, 0.5879], ["C", "2i", 0.4522, 0.3057, 0.972], ["O", "2i", 0.1038, 0.853, 0.9725], ["O", "2i", 0.1129, 0.4471, 0.7886], ["O", "2i", 0.234, 0.2863, 0.9401], ["O", "2i", 0.3898, 0.0625, 0.1604], ["O", "2i", 0.4509, 0.7004, 0.9282], ["N", "2i", 0.1756, 1.0025, 0.7346], ["N", "2i", 0.2661, 0.4, 0.2592], ["H", "2i", 0.0274, 0.2019, 0.0035], ["H", "2i", 0.0435, 0.8084, 0.5234], ["H", "2i", 0.1221, 0.8356, 0.3309], ["H", "2i", 0.1385, 0.3819, 0.8368], ["H", "2i", 0.1616, 0.0907, 0.8016], ["H", "2i", 0.1552, 0.4291, 0.4668], ["H", "2i", 0.1554, 0.4632, 0.2361], ["H", "2i", 0.2251, 0.5386, 0.8327], ["H", "2i", 0.1585, 0.5973, 0.436], ["H", "2i", 0.2092, 0.7856, 0.9523], ["H", "2i", 0.2338, 0.027, 0.3958], ["H", "2i", 0.2655, 0.1357, 0.6263], ["H", "2i", 0.2344, 0.5811, 0.0662], ["H", "2i", 0.3405, 0.888, 0.5371], ["H", "2i", 0.2795, 0.9896, 0.0919], ["H", "2i", 0.3415, 0.9864, 0.7557], ["H", "2i", 0.3054, 0.6402, 0.6521], ["H", "2i", 0.3617, 0.3752, 0.1943], ["H", "2i", 0.3337, 0.7676, 0.1508], ["H", "2i", 0.4449, 0.1437, 0.1304], ["H", "2i", 0.4703, 0.286, 0.4117], ["H", "2i", 0.484, 0.6348, 0.184], ["H", "2i", 0.4682, 0.4172, 0.6347]], "relaxed_in": "r²SCAN+rVV10", "starting_structure": "a measured one from the Crystallography Open Database"}, "ground_state": {"method": "r²SCAN+rVV10", "program": "dft", "energy_above_hull_meV_per_atom": 72, "magnetic_order": "none"}, "notes_on_the_results": {"notes": ["Every transition is moved up by 1.26 eV, which makes the least direct gap 5.14 eV, as in HSE06. The band gap in HSE06 is 5.12 eV, and without phonons nothing is absorbed between the two.", "The transition across r²SCAN+rVV10's least direct gap, at the zone-boundary point k = (0, 0, 0.5), is weak: its Kane energy 2|p|²/m is 0.03 eV, as a mean over polarisations. The first transition at that point whose mean Kane energy is 1 eV or more lies 2.21 eV higher.", "Direct absorption that is under 1 per μm, but can still matter in a thick piece, begins at the least direct gap of 5.14 eV.", "Some polarisation reaches 1 per μm at 5.25 eV, and at 6.72 eV all of them do, a spread of 1.48 eV. The first polarisation lies at 14° from c and the last at 30° from b, 78° apart. In between, the strongest absorption falls back to 0.61 per μm, at 5.56 eV.", "Up to 12 eV, the mean ε₂, smoothed, has peaks of 1.6 at 8.1 eV and 1.7 at 10.0 eV.", "The onsets share the error of HSE06's gap. In our tests on crystals other than halides to which it gave 4 to 6 eV, HSE06 missed 14 measured band gaps by 0.4 eV on average, nearly always too narrow, and 28 edges of absorption by as much, either way.", "The remaining notes are on the crystal's structure and ground state.", "Its volume ends 8% smaller than in the measured structure from which it began. The calculation leaves out thermal and zero-point expansion."]}, "run_times": {"this_property": ["HSE06 single point with band energies (78 atoms, 12 k-points, bands at 4 k-points): 41 s on 32 vCPUs (AMD EPYC).", "r²SCAN+rVV10 single point with independent-particle optics, 2 runs (78 atoms, 30 k-points): 42 s (1 k-point for the optics, 111 empty bands) and 12 min (168 empty bands) on 16 vCPUs (AMD EPYC).", "Together these used 3.6 vCPU-hours."]}}